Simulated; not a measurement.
{"formula": "Sr3WN4", "space_group": "Pmn2_1", "property": "point defect", "of": {"defect": "interstitial N"}, "method": {"name": "r²SCAN supercell at one k-point, searched from several starting structures in PBEsol, corrected for its size, and set against HSE06's band edges", "program": "VASP 6.6.1, with our DFT code for the band edges and the permittivity, our DFT code for the search for higher spins, and pydefect 0.10.1 for the correction"}, "notes": ["Charges from +3 to −3 were calculated, in a supercell of 64 atoms whose images lie 11.4 Å apart. There, at one mean-value k-point, away from Γ, VASP relaxed 25 defect structures with PBEsol, and then, with r²SCAN, the best at each charge that the defect held. A relaxation stops, often at its first step in the second functional, once it is predicted to gain under 4 meV more in the first or 8 meV in the second, and that gain is counted. One that runs out of steps may have up to 50 meV left. The size correction (after Kumagai and Oba) uses a static permittivity of 8.9 to 11.7 by axis.", "N₂ is taken as no richer than at 1000 K and 1 bar, and all else is at 0 K.", "The remaining notes are on the crystal's structure and ground state.", "The gap in r²SCAN is typically 20 to 30% too narrow, by our tests."], "caution": "Some of these results are doubtful; see the notes after them.", "structure": {"cell": {"a": 7.922, "b": 6.885, "c": 5.69}, "sites": [["Sr", "2a", 0, 0.1437, 0], ["Sr", "4b", 0.2433, 0.3255, 0.4989], ["W", "2a", 0, 0.821, 0.4662], ["N", "2a", 0, 0.0878, 0.5459], ["N", "2a", 0, 0.8161, 0.142], ["N", "4b", 0.2023, 0.692, 0.5525]], "relaxed_in": "r²SCAN", "starting_structure": "a calculated one from the Open Quantum Materials Database"}, "values": {"host_band_gap_eV": 3.13, "stable_charges": [1, 0, -1], "further_charges_may_be_stable": true, "transition_levels": [{"charges": "+1/0", "above_valence_band_eV": 0.75, "below_conduction_band_eV": 2.38}, {"charges": "0/-1", "above_valence_band_eV": 1.85, "below_conduction_band_eV": 1.27}], "formation_energy_with_fermi_level_at_valence_band_top_eV": {"+1": 1.55, "0": 2.3, "-1": 4.15, "-2": 7.45, "-3": 10.44}, "formation_energy_with_fermi_level_in_mid_gap_eV": 2.3, "growth_for_these_energies": {"favours_the_defect": "most", "chemical_potentials_from_elements_at_0_K_eV": {"N": -1.03}, "in_equilibrium_with": ["N₂ gas at 1000 K and 1 bar"]}, "opposite_growth": {"chemical_potentials_from_elements_at_0_K_eV": {"N": -1.79}, "in_equilibrium_with": ["solid Sr₅W₂N₇ (structure by analogy)", "solid Sr₂N from the Materials Project"], "adds_to_formation_energy_eV": 0.76}, "unpaired_electrons": {"+1": 2, "0": 1, "-1": 0}}, "ground_state": {"method": "r²SCAN", "program": "our DFT code", "energy_above_hull_meV_per_atom": 49, "magnetic_order": "none"}, "notes_on_the_results": {"notes": ["Aligned by the mean electrostatic potential, HSE06's valence-band top lies 0.49 eV below r²SCAN's, and its conduction-band bottom 0.16 eV above r²SCAN's, whose gap is 2.48 eV with the supercell's settings. These values leave out spin–orbit coupling, which hardly changes the ground state's gap. Unless it is said below, a deep level stays put while those edges move, so its depth changes by that edge's shift.", "At a charge of −1, it has 1 N at 1.55 Å. At a charge of 0, with one unpaired electron and 85% of the atoms' spin on two N, it has 1 N at 1.40 Å. At a charge of +1, with two unpaired electrons and 81% of the atoms' spin on three N, it has 1 N at 1.35 Å.", "At a charge of −3 it or the atoms near it can rearrange, but the best such structure that was found seems to miss being stable by 0.03 eV (which isn't settled) where it comes nearest: it has 1 W at 2.19 Å and 5 Sr at 2.52 to 2.78 Å.", "From its element at 0 K, whatever else that would form, it costs 1.03 eV less.", "Where a closed shell's last filled and first empty orbitals lay close in energy and were at least partly localised, our DFT code relaxed it in r²SCAN both without spin and as a triplet. For the charge of +3, where they lay 0.03 eV apart, the triplet puts a hole into the valence band, and so isn't counted as a state of the defect; its total energy is 0.28 eV lower than the closed shell's. With the true, wider gap the defect might hold such a triplet, so the spin at +3 is unsure in r²SCAN. No state with opposed spins and no net moment was sought.", "For the charge of +3 the higher spin is passed over only for how its spread carriers are counted. With the true, wider gap the defect might hold them otherwise than in r²SCAN, and that spin might then be the lower. So the energy at a charge of +3 turns on that, and isn't settled.", "This method gives each carrier all of its band edge's move from r²SCAN to HSE06, or none of it, though a carrier may really take a part. Carriers that several atoms near the defect share are given none, which may leave the calculated state too low at a charge of +3 and +1. So the energy at a charge of +3 turns on that, and isn't settled.", "These numbers aren't settled, and are only for information. With the Fermi level at the valence-band top, the formation energy came out at 2.52 eV at a charge of +3.", "The size correction reaches 1.5 eV, so the energy at a charge of −3 is less sure. Each charge's spin was chosen at a k-point that splits degenerate levels, and in PBEsol unless another came close there or a triplet was run as above, so a higher one may be the true one. Only its likeliest places were calculated, so a lower one may have been missed. Only the nearest neighbours are listed, so longer bonds may be left out. HSE06 often makes so wide a gap too narrow, by a few tenths of an eV or, in the widest, by over 2 eV, so levels may lie further from one edge or both than is given, and one just inside the true gap may be missed. The edges' error also passes into the formation energies of charged states, and of those with a shallow or localised carrier.", "At some charges this defect may be lower with a carrier that traps itself beside it, since such a trap wasn't sought at every charge. So the values that this is likeliest to change aren't given, and the others are for the structures that were found.", "The remaining notes are on the crystal's structure and ground state.", "The crystal lies 49 meV per atom above another structure of this formula, one built by analogy with a form of Sr₃MoN₄, in space group C2/c."], "on_the_method": {"known_error": "This sort of defect wasn't checked systematically, but donors' levels deeper than 0.1 eV were 0.4 eV from measured ones on average, and anion vacancies' 0.6 eV; formation energies were 0.5 eV off for Schottky and Frenkel pairs, nearly all in halides, and a like calculation of neutral oxygen vacancies was 0.8 eV off."}}, "run_times": {"this_property": ["Our DFT code, r²SCAN single point (16 atoms, 36 k-points): 10 s on 4 vCPUs (AMD EPYC).", "Our DFT code, HSE06 single point with band energies (16 atoms, 36 k-points, bands at 1 k-point): 65 s on 16 vCPUs (AMD EPYC).", "Our DFT code, r²SCAN single point with band energies (16 atoms, 90 k-points, bands at 4 k-points): 20 s on 4 vCPUs (AMD EPYC).", "Our DFT code, r²SCAN DFPT Γ-point phonons, permittivity and Born charges with their ground state (16 atoms, 48 k-points, further k-points of its own for the field's response): 57 s on 16 vCPUs (AMD EPYC).", "pydefect, finite-size charge corrections, 31 runs: 2 to 3 s each on 4 vCPUs (AMD EPYC), summing to 68 s.", "Our DFT code, r²SCAN relaxation of a supercell's atoms, to compare its spins, 2 runs (65 atoms, 1 k-point): 2.2 min (3 steps) and 12 min (spin-polarised, 4 steps) on 4 vCPUs (Intel Xeon).", "Its runs, timed or not, include those on the perfect crystal, and any on an element, but not those behind its hull of competing phases."]}}